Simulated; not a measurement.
{"formula": "Ir4ZnAl3", "space_group": "R-3m", "property": "Mössbauer parameters", "of": {"nucleus": "193Ir"}, "method": {"name": "r²SCAN", "program": "dft", "known_error": "These runs use's own PAW data, which differ from the ground state's."}, "notes": ["Spin–orbit coupling is left out, which can move the gradients at and beside Ir. In our tests it moved some heavy elements' by next to nothing, and Bi's in Bi₂Se₃ by over half."], "caution": "Some of these results are doubtful; see the notes after them.", "values": {"sites": {"Ir1": {"isomer_shift_mm_per_s": -0.57, "quadrupole_splitting_mm_per_s": -0.2, "Vzz_1e21_V_per_m2": -1.29, "asymmetry": 0, "Vzz_axis": "along c (along its bonds to Al and Zn)"}, "Ir2": {"isomer_shift_mm_per_s": -0.68, "quadrupole_splitting_mm_per_s": 0.31, "Vzz_1e21_V_per_m2": 1.98, "asymmetry": 0, "Vzz_axis": "along c (towards a neighbouring Al)"}}, "mean_isomer_shift_mm_per_s": -0.63}, "structure": {"cell": {"a": 4.231, "c": 20.747}, "sites": [["Ir", "6c", 0, 0, 0.1265], ["Ir", "6c", 0, 0, 0.3766], ["Zn", "3a", 0, 0, 0], ["Al", "3b", 0, 0, 0.5], ["Al", "6c", 0, 0, 0.2512]], "relaxed_in": "r²SCAN", "starting_structure": "a guess, made by putting other elements into another crystal's structure, and relaxing or resizing it with learned potentials"}, "ground_state": {"method": "r²SCAN", "program": "dft", "energy_above_hull_meV_per_atom": 0, "magnetic_order": "none"}, "notes_on_the_results": {"notes": ["The parameters are for atoms at rest. Velocities are for the γ ray of 73 keV. The splitting has the sign of eQVzz, for the ground level's tabulated quadrupole moment Q of +751 mb (Stone, IAEA, INDC(NDS)-0833, 2021). A site's number counts its element's sites in the structure's order.", "At Ir2, a coarser mesh of k-points changes the quadrupole splitting by 0.02 mm/s.", "By Löwdin's projections in the DFT code, Ir1's d orbitals hold 8.22 electrons, and dxy + dx²−y² − (dxz + dyz)/2 − dz² is −0.05, with z along the axis of Vzz; Ir2's d orbitals hold 8.28 electrons, and dxy + dx²−y² − (dxz + dyz)/2 − dz² is +0.05, with z along the axis of Vzz. These counts move charge from anions to cations, so they compare only between sites with like neighbours, and to about 0.03 electron. A positive imbalance makes Vzz more positive, but uneven p orbitals, which aren't counted, often outweigh it.", "The isomer shift is against Ir metal, from the density at the nucleus by a straight line that is fitted to the measured shifts of 7 sites. So few sites make the known error itself unsure, and five of them are complex ions, which we calculated in salts of our own choice."]}, "run_times": {"this_property": ["r²SCAN single point with electric field gradients (8 atoms, 4,000 k-points): 34 s on 4 vCPUs (Intel Xeon).", "r²SCAN single point with electric field gradients on a coarser k-mesh as a check (8 atoms, 1,728 k-points): 24 s on 4 vCPUs (Intel Xeon).", "r²SCAN single point (8 atoms, 864 k-points): 18 s on 4 vCPUs (AMD EPYC).", "Together these used 5.1 vCPU-minutes."]}}